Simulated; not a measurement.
{"film": "amorphous InGaZnO₄ of low density (5.53 g/cm³)", "defect": "one H in an oxygen vacancy", "method": "Plane-wave PAW DFT in VASP 6.6.1, with the potentials In_d, Ga_d_GW, Zn, O and H, at 450 eV, in a periodic amorphous cell of about 72 metal atoms, made self-consistent at the one k-point (¼, ¼, ¼). Each run begins with a rough one in PBEsol, which in a charged cell gives a BRMIX warning, as it starts from neutral atoms. Every run is a single point at a structure that r²SCAN relaxed in our DFT code, in a cell that a learned potential had quenched. A defect's structure is a minimum from a search about one site. It needn't be the lowest there, nor its charge the stable one. The cell has one defect for about 100 O, and a uniform background cancels any charge. Its O are matched to the perfect film's by the least movement, which also names any vacant site, and a distance from the defect is from the nearest of that site and its H. r²SCAN and LAK are meta-GGAs, and HSE06 is a screened hybrid. A shift is a core electron's binding energy, as XPS sees it, less its element's mean in the perfect cell. An initial-state shift has no hole, and is that of the depth of r²SCAN's 1s level, for the metals too. A shift with the hole comes from the cost in total energy of taking an electron from one atom's O 1s, In 3d, Ga 2p or Zn 2p shell and out of the cell, while the valence electrons relax, without spin, and the atoms and the other core electrons are held. That cost less the 1s level's depth is set against its mean over eight O, or two atoms of that metal, drawn at random from the perfect cell, and the difference is added to the initial-state shift. A defect's cell is aligned with the perfect one on the levels of the half of the atoms that lie furthest from the defect. The atoms described are any hydroxyl's O, the nearest metal to any H on metal and, where electrons are trapped, the nearby metal or pair of metals whose spheres gain most s electrons in r²SCAN. Beside an H, those must also match the metals that hold the electrons in our DFT code. If that leaves no O or no metal, the most changed one is added, which is that within 4 Å whose 1s level the defect moves most, up or down. In, Ga and Zn count as bonded to O within 2.65, 2.35 and 2.5 Å, and to H within 2.45, 2.2 and 2.25, and H to O within 1.3.", "film's_making": "The film is modelled by 8 cubic, periodic and stoichiometric cells of 168 atoms, with no surface and no hydrogen of their own. A learned potential cooled each from a melt, at 10 K/ps from 1,900 to 700 K, in a swollen box that it then released, which left it less dense, with wider voids. r²SCAN relaxed the cells to zero pressure, though a cube keeps a shear stress of about 1 GPa, and aged them: it put a vacancy (neutral, and +2) or a proton at each O, or a hydride beside each metal atom, relaxed, undid that and relaxed again, and kept any form that was over 0.04 eV lower with no O–O or metal–metal bond. A wider search can still find lower ones. A sputtered or ALD film isn't made so, and its structure may differ.", "known_errors": "An initial-state shift can have the wrong sign beside a defect: in our first 450 or so defects, r²SCAN's hole added 0.4 to 1.0 eV at a hydroxyl, and took 0.3 to 1.0 eV from a metal with trapped electrons, 0.2 ± 0.1 from a hydride's metal and 0.1 ± 0.2 from an O beside a vacancy. Beside a charged defect that was alone, with no free carriers, the shifts would be roughly 0.2 eV higher for each positive charge and lower for each negative one, which can be 100% of them, and that isn't added. The few drawn atoms leave the zero of the shifts with a hole unsure by about 0.04 eV, or 8% of a shift of 0.5 eV. In five defects' cells, a cutoff of 600 eV or four k-points moved r²SCAN's shifts by at most 0.01 eV, or 2% of their mean size. Between gases, such shifts were within about 5% of those of PySCF with all electrons, though each metal had only two or three gases. No larger cell was tried, and no second code has repeated a film.", "lab_check": "Against hydroxyls' measured O 1s shifts in eight crystalline hydroxides and oxyhydroxides, r²SCAN's were 14% (0.16 eV) off on average, mostly too small, which passes our bar of 25%. LAK's and HSE06's were 12% off. In amorphous InGaZnO₄, ZnGa₂O₄ and ZnAl₂O₄, seven separations of O 1s from a metal's line, less the same in that metal's own oxide, were 92% (0.23 eV) off in r²SCAN, which misses that bar, though the sources themselves scatter by 0.1 to 0.3 eV. The shifts of metal–metal bonds in GaSe and InSe had the right sign and were 33% too small, but are too few for a test. No shift at a vacancy or a hydride was checked.", "series": "XPS shifts: single H atoms in oxygen vacancies in amorphous InGaZnO₄ of low density (5.53 g/cm³)", "cell": {"name": "cell 3, site 93", "atoms_with_no_defect": "In24 Ga24 Zn24 O96", "side_Å": 13.13, "film's_density_g/cm³": 5.53}, "charge": "+1", "hydrogen_is": "H on metal", "metals_about_the_vacant_site_in_the_perfect_film": "InZn2", "atoms_within_4_Å_of_the_defect_or_described_below,_by_their_numbers_in_this_cell,_xyz_in_Å": "the vacant site: -0.01 -1.12 -0.91; H 167: 0.00 0.00 0.00; O 104: 0.78 -2.19 -1.67; Zn 62: -1.42 -0.50 -0.70; Zn 50: 1.20 -1.17 0.05; O 141: -1.81 -2.30 0.12; In 20: -0.83 -3.45 -1.40; O 138: -1.36 0.04 -2.75; O 155: 0.64 2.17 -1.43; O 131: 0.24 -1.49 2.40; O 113: 2.91 0.16 0.06; Ga 42: 1.86 -1.73 -3.06; Zn 59: 2.41 1.24 -1.50; O 130: 1.96 -2.77 0.85; O 135: -3.00 0.75 -0.54; O 162: 1.98 0.13 -3.17; O 153: -1.61 1.28 2.78; Zn 49: -0.61 -0.17 3.51; O 81: -2.51 -3.13 -2.59; O 154: 0.20 -1.90 -4.46; In 0: -3.17 1.15 1.49; In 7: 0.27 1.53 -3.49; In 8: -2.04 -1.55 -4.04; O 94: 3.58 -2.00 -1.71; In 2: -1.43 -2.73 2.30; Ga 44: 1.95 -2.23 2.59; In 21: -2.63 1.73 -2.40; Zn 54: 3.35 0.74 1.99", "atoms": [{"line": "O 1s of atom 141", "is": "the most changed O within 4 Å", "neighbours_(and_how_many_O_each_metal_has)": "Zn at 2.02 Å (3 O), In at 2.14 Å (5 O), In at 2.26 Å (5 O), In at 2.30 Å (6 O)", "from_the_defect_Å": 2.39, "in_the_perfect_film": "In at 2.05 Å (5 O), In at 2.07 Å (5 O), In at 2.11 Å (6 O)", "moved_from_there_Å": 0.9, "initial-state_shift_in_r²SCAN_eV": 0.1, "of_which_the_change_from_the_perfect_film_eV": 0.67, "shift_with_the_hole_eV": {"r²SCAN": -0.26, "LAK": -0.27, "HSE06": -0.28}}, {"line": "Zn 2p of atom 62", "is": "the nearest metal to an H on metal", "neighbours": "O at 2.02, 2.03 and 2.12 Å; H at 1.66 Å; nearest metal Zn at 2.80 Å", "from_the_defect_Å": 1.54, "in_the_perfect_film": "O at 1.84, 1.94, 2.10 and 2.12 Å; nearest metal In at 2.85 Å", "moved_from_there_Å": 1.07, "initial-state_shift_in_r²SCAN_eV": 0.7, "of_which_the_change_from_the_perfect_film_eV": 0.47, "shift_with_the_hole_eV": {"r²SCAN": 0.43, "LAK": 0.44, "HSE06": 0.41}}], "other_atoms_within_4_Å": {"columns": "the atom (and its neighbours), its distance from the defect in Å, its initial-state shift in r²SCAN, and the change in that from the perfect film, in eV", "rows": ["O 104 (InGaZn, was In2GaZn) 1.54 -0.22 -0.11", "Zn 50 (3 O and 1 H, was 4 O) 1.55 0.28 0.29", "In 20 (5 O) 2.52 0.10 0.32", "O 138 (In3Zn) 2.56 0.41 0.14", "O 155 (InGaZn, was InGaZn2) 2.67 -0.25 -0.65", "O 131 (InGaZn, was InGaZn2) 2.83 -0.44 -0.44", "O 113 (GaZn3) 2.91 0.29 -0.20", "Ga 42 (5 O) 2.92 0.33 -0.11", "Zn 59 (4 O) 3.09 -0.03 -0.30", "O 130 (GaZn2) 3.11 -0.64 -0.13", "O 135 (In3Zn) 3.14 0.40 0.16", "O 162 (InGaZn2) 3.26 0.17 -0.10", "O 153 (InZn2) 3.46 -0.22 -0.08", "Zn 49 (4 O) 3.57 -0.49 -0.17", "O 81 (In4) 3.62 -0.01 0.12", "O 154 (In2Ga2) 3.64 0.47 -0.06", "In 0 (4 O) 3.69 0.30 0.10", "In 7 (6 O) 3.71 -0.04 -0.04", "In 8 (6 O) 3.75 0.38 0.19", "O 94 (Ga2Zn2) 3.79 0.03 -0.04", "In 2 (5 O) 3.85 -0.19 0.07", "Ga 44 (4 O) 3.93 -0.46 -0.31", "In 21 (5 O) 3.96 0.15 -0.06", "Zn 54 (4 O) 3.97 -0.44 -0.07"]}, "initial-state_shifts_in_r²SCAN_of_the_cell's_95_O": {"mean_change_from_the_perfect_film_of_the_13_within_4_Å_eV": -0.06, "greatest_eV": {"here": 0.78, "at_the_same_sites_in_the_perfect_film": 0.8}, "number_over_+0.8_eV": {"here": 0, "at_the_same_sites_in_the_perfect_film": 1}}, "rough_addition_to_the_shifts_beside_the_defect_if_it_were_alone,_with_no_background_or_free_carriers,_as_a_point_charge_in_the_film's_calculated_static_permittivity_eV": 0.23, "mean_seconds_for_one_hole_on_16_vCPUs,_with_the_last_two_starting_from_r²SCAN's_orbitals": {"the start in PBEsol": 432, "r²SCAN": 670, "LAK": 618, "HSE06": 2948}, "run_times": ["r²SCAN ground state, with core levels and field gradients, in VASP, 2 runs (168 atoms): 896 to 903 s each on 16 vCPUs (AMD EPYC).", "single points with a core hole in r²SCAN, then LAK, then HSE06, in VASP, 2 runs (168 atoms): 4,039 to 5,299 s each on 16 vCPUs (AMD EPYC).", "LAK ground state, with core levels and field gradients, in VASP (168 atoms): 962 s on 16 vCPUs (AMD EPYC).", "HSE06 ground state, with core levels and field gradients, in VASP (168 atoms): 4,179 s on 16 vCPUs (Intel Xeon)."]}